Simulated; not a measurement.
{"material": "amorphous SiO₂/largely crystalline HfO₂ with an oxide layer of 75% Sr and 25% Al", "family": "dipole layers between amorphous silica and largely crystalline hafnia", "design": {"dopant": "Al", "codopant": "Sr", "share": 75}, "added_cations_1e14_per_cm2": {"Al": 1.81, "Sr": 5.44}, "method": "Learned potentials made this structure. NEP89 quenched the two films, and PET-MAD relaxed them, and then, with every mass set to 25 u, melted the middle of the stack at 5000 K, held it at 3200 K for 4.5 ps, cooled it to 1400 K in 9 ps and then to 100 K, and relaxed it. r²SCAN at 500 eV (PAW, Γ point, dipole correction) then relaxed it for up to 12 steps, towards 0.12 eV/Å. Atoms tagged 0 stayed where the potentials put them, and those tagged 2 moved as one body. The undoped stacks' and crystalline oxides' values were calculated beforehand in the DFT code, with the same PAW files. A threshold shift is the vacuum step of a blank, which is the same stack with a layer of HfO₂, less this stack's.", "check_against_measurements": "This method missed its check: for six elements, differences between mean shifts were 0.32 V off, where 0.25 was allowed and predicting no change gives 0.44. That supports a large change's direction, and not its size. The other quantities are unchecked. Measured with Al alone, in other stacks: +40 mV for each 10¹⁴/cm² (Suarez-Segovia et al., IEEE Electron Device Letters), and +0.12 V for 0.56 nm of its oxide (Zheng et al., IEEE Transactions on Electron Devices, 2022). Measured with Sr alone, in other stacks: the most negative of five caps of unknown dose (Kirsch et al., Applied Physics Letters, 2008), whose shifts were 0.25 to 0.6 V in size (Sivasubramani et al., VLSI Symposium 2007).", "limits": "There is no silicon channel, gate metal or fixed charge, and the layer was put at the interface by hand. The potentials have no explicit long-range electrostatics. PET-MAD's energies favour large dipoles more than r²SCAN's do, so it probably exaggerates differences between layers. The slab's free faces can set its gap. The melt's height is fixed by an assumed volume for each oxide, which the added thickness mostly repeats.", "note": "This is one small glass. Its step scatters from glass to glass by 0.6 to 1.2 V, depending on the layer, so only the mean of many is a prediction. A state's shares are as the DFT code divides it among the atoms, and another division would give other shares.", "zero_of_the_shifts": "The blank only adds HfO₂ to HfO₂, which should shift nothing, yet its vacuum step lies 0.26 ± 0.05 V from that of the stack with no layer, for an unknown cause. So the zero of these shifts is unsure by about that much, and those from the blank were mostly more negative than the measured ones.", "threshold_shift_of_all_cells_V": {"mean": -0.864, "standard_error": 0.083, "cells": 128, "mean_from_the_stack_with_no_layer": -0.599}, "r2SCAN": {"vacuum_step_hafnia_less_silica_eV": -0.229, "slab_gap_eV": 4.036, "highest_filled_state_shares": {"Si": 0.0, "O": 0.95, "Hf": 0.04, "Al": 0.0, "Sr": 0.0}, "lowest_empty_state_shares": {"Si": 0.1, "O": 0.62, "Hf": 0.09, "Al": 0.01, "Sr": 0.18}, "threshold_shift_V": -1.688, "largest_force_left_eV_per_angstrom": 1.367, "dopants": {"Al": {"effective_coordination_number": 3.96, "oxygen_bond_angstrom": 1.766, "share_of_its_oxygens_on_Si": 0.14, "share_of_its_oxygens_on_Hf": 0.57}, "Sr": {"effective_coordination_number": 5.03, "oxygen_bond_angstrom": 2.483, "share_of_its_oxygens_on_Si": 0.48, "share_of_its_oxygens_on_Hf": 0.56}}, "Si_O_Si_bridges": 45, "oxygens_on_one_Si": 7, "O_O_bonds": 0}, "structure_from_the_learned_potentials": {"cell_angstrom": [10.5, 10.5, 29.0], "elements": "Si Si O O Si O Si O O O O O Si O O O Si O O O O Si O O Si O O O O O Si O O O O O O Si O O Si O O O Si O O O O O O Si O Si O O O Si O Si Si O Si Si Si Si Si O Si O Si O O O O Hf O Hf O O Hf O O Hf Hf Hf O Hf Hf O Hf O O O O O O O O Hf Hf O O O Hf Hf O Hf O O O O O Hf O O Hf Hf O O O Hf O O O O O Hf O O O Hf Hf O O O O Hf Hf Hf O O O O O Al O O Sr O Al Sr Sr O O O Sr O Sr Sr O", "tags": "11101100101010010100111100111001100011101110011100100000011110100000011022212222111112112111122221212221221222112112221111211121112221221121212111111111111111111", "positions_angstrom": [[1.225, 8.899, 12.735], [10.155, 4.089, 11.105], [9.692, 7.834, 9.863], [8.092, 8.083, 7.805], [0.269, 3.059, 9.059], [10.198, 8.356, 12.273], [3.524, 4.917, 7.83], [3.116, 3.634, 6.886], [10.026, 1.22, 14.647], [4.098, 6.416, 5.339], [4.298, 4.31, 12.065], [0.769, 2.7, 5.91], [1.118, 0.953, 14.456], [2.774, 8.664, 6.309], [2.64, 6.227, 7.472], [7.61, 1.593, 9.848], [5.498, 5.743, 5.971], [0.368, 4.592, 9.668], [1.29, 6.825, 5.383], [4.812, 10.078, 5.903], [4.715, 9.192, 10.248], [4.504, 5.288, 10.824], [1.561, 7.994, 14.003], [3.592, 0.746, 11.09], [6.309, 0.128, 6.097], [5.06, 5.32, 7.477], [4.371, 9.289, 12.774], [4.168, 6.845, 11.257], [3.616, 4.781, 9.488], [6.863, 2.955, 7.54], [2.055, 2.389, 6.866], [5.103, 1.562, 9.267], [2.245, 8.632, 11.47], [10.346, 6.828, 7.724], [1.585, 2.335, 8.424], [8.13, 5.674, 8.818], [1.262, 0.022, 13.085], [7.626, 0.734, 11.259], [6.104, 0.572, 11.78], [6.619, 6.899, 5.915], [8.586, 0.764, 13.981], [10.372, 2.486, 10.558], [7.899, 7.045, 11.349], [3.594, 10.123, 8.338], [2.75, 7.057, 6.078], [8.58, 4.53, 11.185], [6.104, 5.257, 10.448], [8.267, 9.768, 10.969], [6.418, 1.572, 5.338], [9.166, 7.465, 5.483], [8.372, 1.515, 12.494], [3.431, 10.082, 6.732], [10.021, 4.987, 5.972], [7.791, 7.989, 6.198], [2.642, 0.963, 6.368], [6.151, 4.342, 5.364], [6.517, 0.387, 7.682], [3.87, 8.417, 11.425], [0.455, 4.442, 12.409], [4.288, 0.188, 9.678], [4.618, 0.398, 12.416], [9.66, 3.036, 7.893], [7.643, 5.642, 10.439], [9.029, 7.041, 8.644], [10.364, 6.546, 6.113], [6.956, 3.012, 5.907], [6.589, 1.735, 8.568], [8.534, 3.008, 5.511], [9.867, 3.431, 6.318], [1.928, 2.361, 14.45], [8.959, 8.335, 11.204], [7.341, 9.453, 5.644], [5.896, 7.349, 23.656], [8.288, 9.098, 21.649], [3.088, 0.348, 23.604], [5.285, 3.899, 18.137], [5.567, 2.099, 21.845], [9.705, 0.345, 22.134], [5.895, 0.35, 23.656], [3.039, 9.1, 21.647], [0.181, 7.303, 18.399], [4.331, 1.475, 13.534], [1.299, 5.57, 17.982], [2.701, 2.056, 19.598], [0.261, 3.86, 18.349], [7.04, 9.098, 23.234], [4.523, 0.454, 16.316], [8.036, 2.051, 19.526], [4.454, 7.349, 22.13], [4.17, 3.893, 19.954], [2.682, 9.058, 19.542], [4.145, 5.61, 18.057], [9.416, 7.262, 20.014], [5.567, 5.598, 21.844], [3.038, 2.1, 21.647], [0.646, 0.346, 23.66], [3.038, 5.602, 21.647], [6.861, 3.846, 19.592], [8.336, 3.85, 23.608], [7.958, 5.585, 19.558], [1.792, 5.596, 23.234], [5.895, 3.85, 23.658], [0.316, 9.098, 21.846], [4.104, 9.074, 18.143], [7.041, 5.598, 23.235], [1.791, 2.097, 23.234], [1.509, 8.659, 17.793], [7.04, 2.098, 23.235], [0.646, 3.847, 23.662], [3.087, 3.849, 23.603], [6.697, 5.583, 17.714], [6.913, 7.323, 19.611], [8.288, 2.1, 21.65], [5.37, 7.367, 18.134], [4.118, 7.309, 19.989], [3.088, 7.349, 23.606], [9.704, 7.346, 22.135], [4.455, 3.85, 22.13], [4.169, 0.36, 20.007], [1.597, 3.809, 19.851], [9.44, 3.822, 19.963], [2.792, 5.616, 19.567], [0.316, 5.597, 21.848], [1.786, 0.257, 15.743], [1.626, 2.482, 17.602], [9.267, 8.772, 17.908], [0.315, 2.097, 21.849], [5.319, 0.298, 18.262], [4.096, 2.121, 18.159], [1.683, 0.352, 19.51], [0.648, 7.347, 23.659], [1.792, 9.096, 23.233], [9.704, 3.846, 22.135], [8.4, 9.716, 13.823], [8.337, 7.349, 23.609], [8.337, 0.347, 23.607], [6.847, 0.429, 19.714], [8.036, 9.146, 19.473], [4.455, 0.35, 22.131], [3.286, 1.975, 16.16], [5.566, 9.1, 21.844], [9.337, 0.397, 19.908], [8.288, 5.601, 21.65], [4.611, 3.474, 16.08], [9.265, 5.486, 17.893], [8.035, 5.493, 16.516], [8.591, 6.67, 15.42], [9.214, 2.396, 17.698], [3.242, 8.778, 15.758], [7.763, 3.974, 15.729], [7.874, 2.422, 16.481], [2.453, 2.824, 12.14], [7.33, 8.692, 15.633], [1.569, 7.303, 19.907], [6.628, 9.222, 17.931], [6.658, 2.076, 17.732], [5.881, 3.331, 14.002], [5.293, 7.561, 16.205], [10.297, 6.311, 13.876], [0.194, 0.271, 17.631], [7.552, 1.392, 15.09]]}, "structure_after_r2SCAN": {"cell_angstrom": [10.5, 10.5, 29.0], "elements": "Si Si O O Si O Si O O O O O Si O O O Si O O O O Si O O Si O O O O O Si O O O O O O Si O O Si O O O Si O O O O O O Si O Si O O O Si O Si Si O Si Si Si Si Si O Si O Si O O O O Hf O Hf O O Hf O O Hf Hf Hf O Hf Hf O Hf O O O O O O O O Hf Hf O O O Hf Hf O Hf O O O O O Hf O O Hf Hf O O O Hf O O O O O Hf O O O Hf Hf O O O O Hf Hf Hf O O O O O Al O O Sr O Al Sr Sr O O O Sr O Sr Sr O", "tags": "11101100101010010100111100111001100011101110011100100000011110100000011022212222111112112111122221212221221222112112221111211121112221221121212111111111111111111", "positions_angstrom": [[1.377, 8.398, 12.278], [10.164, 3.955, 11.101], [9.523, 7.663, 9.994], [8.092, 8.083, 7.805], [0.263, 3.01, 9.053], [10.274, 8.1, 12.104], [3.524, 4.917, 7.83], [3.116, 3.634, 6.886], [10.04, -0.115, 14.368], [4.098, 6.416, 5.339], [4.123, 4.14, 11.981], [0.769, 2.7, 5.91], [1.136, 0.153, 14.111], [2.774, 8.664, 6.309], [2.64, 6.227, 7.472], [7.606, 1.595, 9.841], [5.498, 5.743, 5.971], [0.398, 4.513, 9.704], [1.29, 6.825, 5.383], [4.812, 10.078, 5.903], [4.919, 9.111, 10.089], [4.554, 5.066, 10.748], [1.76, 7.37, 13.436], [3.64, 0.553, 11.044], [6.309, 0.128, 6.097], [5.06, 5.32, 7.477], [4.462, 9.02, 12.578], [4.479, 6.67, 11.1], [3.606, 4.675, 9.444], [6.863, 2.955, 7.54], [2.055, 2.389, 6.866], [5.113, 1.544, 9.276], [2.436, 8.282, 11.022], [10.346, 6.828, 7.724], [1.585, 2.335, 8.424], [8.13, 5.674, 8.818], [1.474, -0.494, 12.653], [7.615, 0.513, 11.089], [6.128, 0.523, 11.786], [6.619, 6.899, 5.915], [8.591, -0.183, 13.609], [10.364, 2.37, 10.516], [7.704, 6.858, 11.383], [3.594, 10.123, 8.338], [2.75, 7.057, 6.078], [8.625, 4.445, 11.174], [6.156, 4.839, 10.425], [8.083, 9.571, 10.512], [6.418, 1.572, 5.338], [9.166, 7.465, 5.483], [8.575, 0.879, 12.383], [3.431, 10.082, 6.732], [10.021, 4.987, 5.972], [7.791, 7.989, 6.198], [2.642, 0.963, 6.368], [6.151, 4.342, 5.364], [6.517, 0.387, 7.682], [4.054, 8.207, 11.164], [0.477, 4.186, 12.42], [4.375, 0.111, 9.633], [4.645, 0.147, 12.342], [9.66, 3.036, 7.893], [7.625, 5.511, 10.412], [9.029, 7.041, 8.644], [10.364, 6.546, 6.113], [6.956, 3.012, 5.907], [6.589, 1.735, 8.568], [8.534, 3.008, 5.511], [9.867, 3.431, 6.318], [1.699, 1.649, 14.214], [8.732, 8.233, 11.38], [7.341, 9.453, 5.644], [5.661, 6.296, 23.172], [8.054, 8.045, 21.164], [2.854, -0.704, 23.119], [5.135, 2.875, 17.764], [5.332, 1.046, 21.361], [9.47, -0.708, 21.65], [5.661, -0.703, 23.172], [2.804, 8.047, 21.162], [0.02, 6.264, 17.937], [4.25, 1.134, 13.519], [1.149, 4.538, 17.511], [2.504, 1.013, 19.085], [0.113, 2.818, 17.891], [6.805, 8.045, 22.749], [4.605, -0.561, 15.78], [7.876, 1.007, 19.055], [4.219, 6.296, 21.645], [3.945, 2.818, 19.478], [2.517, 8.022, 19.054], [3.997, 4.589, 17.643], [9.215, 6.213, 19.525], [5.332, 4.545, 21.36], [2.803, 1.047, 21.163], [0.412, -0.707, 23.175], [2.803, 4.549, 21.163], [6.687, 2.809, 19.181], [8.102, 2.797, 23.124], [7.794, 4.539, 19.089], [1.557, 4.543, 22.75], [5.661, 2.797, 23.174], [0.082, 8.045, 21.362], [3.968, 8.046, 17.654], [6.806, 4.545, 22.75], [1.557, 1.044, 22.75], [1.365, 7.583, 17.24], [6.806, 1.045, 22.75], [0.411, 2.794, 23.178], [2.852, 2.796, 23.118], [6.556, 4.52, 17.254], [6.72, 6.274, 19.13], [8.053, 1.047, 21.166], [5.206, 6.314, 17.675], [3.921, 6.289, 19.501], [2.853, 6.296, 23.121], [9.469, 6.294, 21.65], [4.22, 2.797, 21.646], [3.969, -0.688, 19.515], [1.396, 2.784, 19.413], [9.242, 2.786, 19.478], [2.595, 4.58, 19.097], [0.081, 4.544, 21.363], [1.898, -0.592, 15.308], [1.454, 1.456, 17.215], [9.134, 7.735, 17.427], [0.081, 1.044, 21.365], [5.185, -0.743, 17.814], [3.961, 1.047, 17.656], [1.501, -0.716, 19.012], [0.413, 6.294, 23.175], [1.558, 8.043, 22.749], [9.469, 2.794, 21.651], [8.167, 8.848, 13.008], [8.102, 6.296, 23.125], [8.102, -0.706, 23.123], [6.67, -0.629, 19.235], [7.876, 8.093, 18.978], [4.221, -0.703, 21.647], [3.391, 1.009, 15.63], [5.332, 8.047, 21.359], [9.151, -0.654, 19.41], [8.053, 4.548, 21.165], [4.538, 2.655, 15.771], [9.128, 4.482, 17.396], [7.907, 4.499, 16.061], [8.267, 5.772, 14.975], [9.064, 1.363, 17.238], [3.17, 7.827, 15.349], [7.646, 2.948, 15.276], [7.719, 1.391, 16.046], [2.307, 2.51, 12.072], [6.938, 7.816, 15.089], [1.374, 6.292, 19.434], [6.485, 8.163, 17.422], [6.513, 1.063, 17.295], [5.619, 3.376, 13.846], [5.134, 6.437, 15.697], [10.17, 6.07, 13.646], [0.057, -0.759, 17.124], [7.603, 0.117, 14.827]]}, "run_times": ["melt and quench of 2 cells with the learned potential PET-MAD, 64 runs (161 atoms): 2,512 to 5,317 s each on 4 vCPUs (AMD EPYC, Intel Xeon).", "r²SCAN relaxation, 128 runs (161 atoms): 124 to 1,238 s each on 16 vCPUs (AMD EPYC, Intel Xeon).", "HSE06 single point, 4 runs (161 atoms): 548 to 778 s each on 16 vCPUs (AMD EPYC, Intel Xeon)."]}